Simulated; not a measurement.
{"formula": "Ca2MnCrN4", "space_group": "Pmmn", "property": "magnetic ground state among collinear orders", "method": {"name": "r²SCAN", "program": "dft", "known_error": "On metals of V to Ni other than oxides and halides in our tests, it told rightly whether a magnet has a net moment or is an antiferromagnet in 82 of 96, made strong magnets' net moments 14% too large on average, and gave moments to 13 of 22 that have no magnetic order. Its competing phases and elements may have used any of our builds. Put on one zero, their energies agreed within 0.13 meV per atom in nine of ten, but about one magnetic run in fifty ended in another state."}, "notes": ["The moments are spins alone, and a site's is that within a sphere whose radius is about 0.4 of its atom's shortest bond.", "A label such as N1 counts that element's sites, in the structure's order.", "Plain r²SCAN's moments in the antiferromagnetic metals that we tested were about right where the measured ones are large, but 1 to 2 μB too high where those are about 2 μB or less. Plain r²SCAN also gives moments, small or large, to many metals that have no magnetic order."], "caution": "Some of these results are doubtful; see the notes after them.", "structure": {"origin_choice": 2, "cell": {"a": 5.526, "b": 6.746, "c": 5.696}, "sites": [["Ca", "4e", 0.25, 0.497, 0.2302], ["Mn", "2a", 0.25, 0.25, 0.7675], ["Cr", "2b", 0.25, 0.75, 0.7974], ["N", "4e", 0.25, 0.5273, 0.6423], ["N", "4f", -0.0051, 0.25, 1.0107]], "relaxed_in": "r²SCAN", "starting_structure": "a calculated one from the Alexandria database"}, "values": {"magnetic_order": "antiferromagnetic", "kind_of_order_is_decided_in_this_method": true, "net_moment_μB_per_formula_unit": 0.0, "site_moments_μB": {"Mn": [3.37, -3.37], "Cr": [0.06, -0.06], "N1": [0.07, -0.07]}, "list_of_orders": [{"order": "the ground state's order (spins opposed in all of the Mn–Mn pairs at 5.15 Å, all at 5.29 Å and none at 5.69 Å)", "energy_meV_per_magnetic_atom": -98}, {"order": "spins opposed in half of the Mn–Mn pairs at 5.15 Å, half at 5.29 Å and all at 5.69 Å", "energy_meV_per_magnetic_atom": -98}, {"order": "spins opposed in half of the Mn–Mn pairs at 5.15 Å, half at 5.29 Å and none at 5.69 Å", "energy_meV_per_magnetic_atom": -87}, {"order": "parallel spins (0.4 μB on Cr)", "energy_meV_per_magnetic_atom": 0}]}, "ground_state": {"method": "r²SCAN", "program": "dft", "energy_above_hull_meV_per_atom": 81}, "notes_on_the_results": {"notes": ["By their coarse meshes of k-points, the list's energies can be several meV off.", "In a separate calculation of its elastic constants at 0 K, a strain lowered the structure's energy, so it came out mechanically unstable. These values are for it undistorted.", "Spins are opposed in all of the Mn–Mn pairs at 5.10 Å and in all at 5.32 Å. The spins form alternating (010) layers, 3.4 Å apart.", "This is the lowest state found from 24 collinear starts. The list's distances and energies, per Mn, are from rougher runs with fewer k-points, on the structure relaxed from parallel spins. With the two compared states relaxed and with the full k-points, this state lies 106 meV per Mn below parallel spins. The list leaves out further states, from −86 up.", "The ground state's bands, in r²SCAN, touch or overlap only slightly, and that functional can close a real gap."]}}